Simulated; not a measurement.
{"formula": "BaTi2Nb2O6", "space_group": "P4/mmm", "property": "Bader charges", "method": {"name": "r²SCAN+U (U = 1.4 eV on Ti), with Bader's analysis of the density", "program": "our DFT code", "known_error": "In our tests on over 100 crystals, our DFT code's and VASP's mean charges of an element differed by 0.01 e in the median, and by about 0.3 e at most, in perchlorates, where our DFT code's match a calculation with all the electrons."}, "notes": ["A Bader charge is not an oxidation state: in a salt it's usually smaller, and in an alloy it also counts how the atoms share the space.", "Our own script averages the atoms' charges, and gives any maximum of the density on a bond between two like atoms of a non-metal or metalloid to those atoms.", "Electrons between the atoms, as in an electride, count as an atom's unless the density has a maximum there."], "caution": "The crystal's structure or ground state is in some doubt; see the notes after the results.", "values": {"mean_charges_e": {"Ba": 1.6, "Ti": 1.95, "Nb": 1.24, "O": -1.33}, "mean_basin_volumes_Å3": {"Ba": 21.3, "Ti": 8.4, "Nb": 14.0, "O": 12.1}}, "structure": {"cell": {"a": 4.105, "c": 8.212}, "sites": [["Ba", "1a", 0, 0, 0], ["Ti", "2h", 0.5, 0.5, 0.2389], ["Nb", "2e", 0, 0.5, 0.5], ["O", "1b", 0, 0, 0.5], ["O", "1c", 0.5, 0.5, 0], ["O", "4i", 0, 0.5, 0.2439]], "relaxed_in": "r²SCAN+U (U = 1.4 eV on Ti)", "starting_structure": "a calculated one, made by putting other elements into a structure from the Materials Project or the Crystallography Open Database and relaxing it with the learned potential PET-OMat"}, "ground_state": {"method": "r²SCAN+U", "program": "our DFT code", "energy_above_hull_meV_per_atom": 41, "magnetic_order": "none"}, "notes_on_the_results": {"notes": ["The remaining notes are on the crystal's structure and ground state.", "The crystal comes out as a metal with its U, which suits insulators: a U favours moments, and an order of charges or orbitals that would open a gap can be missed."]}, "run_times": {"this_property": ["Our DFT code, r²SCAN+U single point with Bader charges (11 atoms, 648 k-points): 44 s on 4 vCPUs (Intel Xeon)."]}}